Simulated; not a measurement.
{"formula": "LiInGeO4", "space_group": "Pnma", "property": "orbital make-up of the electronic states", "method": {"name": "r²SCAN, with Löwdin's projections of the states", "program": "our DFT code", "known_error": "In our tests on 61 crystals, our DFT code and VASP agreed within 0.05 eV on a centre and 1 point on a share nine times in ten, but another choice of orbitals often changes a share by 10 to 60% of itself, and typically moves a centre by 0.1 eV, or by 0.3 for an early metal's d and 0.7 for a metal's p."}, "notes": ["Our DFT code projects the states on free atoms' orbitals, made orthogonal by Löwdin's method, and our own script averages over energy, so counts and shares are approximate.", "A shell's centre is the mean energy of the middle 80% of its filled states, over all its element's atoms, and its marks are the means around their 10% and 90% points. Its count includes its share of the bonds, so a formally empty shell has one too.", "What a shell has below the lowest energy that is counted, as in the 2s bands of N, O and F, is left out, so its count can be short.", "Energies are from the valence-band top, and states are counted down to −12 eV, or −17 for In 5s and Ge 4s. A shell may have gaps between its marks, so its centre is a mean and needn't be a level. Weight in a distant band can pull a mark far out, and the centre too.", "The shares of the highest filled and the lowest empty state are means over any states that are degenerate with them. Those within 0.3 eV can differ, since a flatter band nearby can outweigh that state.", "These states are calculated without spin–orbit coupling, which would split In 5p.", "The remaining notes are on the crystal's structure and ground state.", "The gap in r²SCAN is typically 20 to 30% too narrow, by our tests."], "caution": "Some of these results are doubtful; see the notes after them.", "values": {"filled_shells": {"In 5s": {"electrons_per_atom": 0.5, "centre_eV": -4.72, "lower_mark_eV": -6.6, "upper_mark_eV": -2.8}, "In 5p": {"electrons_per_atom": 0.7, "centre_eV": -3.05, "lower_mark_eV": -4.9, "upper_mark_eV": -1.3}, "Ge 4s": {"electrons_per_atom": 0.6, "centre_eV": -6.45, "lower_mark_eV": -7.3, "upper_mark_eV": -5.2}, "Ge 4p": {"electrons_per_atom": 1.0, "centre_eV": -3.5, "lower_mark_eV": -4.8, "upper_mark_eV": -2.1}, "O 2p": {"electrons_per_atom": 5.0, "centre_eV": -1.96, "lower_mark_eV": -4.9, "upper_mark_eV": -0.4}}, "shares_within_0.3_eV_of_the_valence_band_top_percent": {"O 2p": 97, "the rest": 2}, "shares_within_0.3_eV_of_the_conduction_band_bottom_percent": {"In 5s": 28, "O 2p": 14, "Ge 4s": 10, "In 5p": 1, "the rest": 47}, "shares_of_the_highest_filled_state_percent": {"O 2p": 98, "the rest": 2}, "shares_of_the_lowest_empty_state_percent": {"In 5s": 28, "Ge 4s": 11, "O 2p": 10, "the rest": 51}}, "structure": {"cell": {"a": 10.738, "b": 6.088, "c": 4.999}, "sites": [["Li", "4a", 0, 0, 0], ["In", "4c", 0.2282, 0.25, 0.4912], ["Ge", "4c", 0.4135, 0.25, 0.9395], ["O", "4c", 0.0599, 0.25, 0.712], ["O", "4c", 0.4064, 0.25, 0.2847], ["O", "8d", 0.166, 0.5317, 0.2721]], "relaxed_in": "r²SCAN", "starting_structure": "a calculated one from the Materials Project"}, "ground_state": {"method": "r²SCAN", "program": "our DFT code", "energy_above_hull_meV_per_atom": 0, "magnetic_order": "none"}, "notes_on_the_results": {"notes": ["The rest of the states lies in shells that aren't named, such as most elements' outer s, or in no orbital, as between the atoms. At the conduction-band bottom it is so large that the named shells are a poor description. Most metals' empty p shells aren't projected on, so their neighbours' counts and shares take in part of that weight."]}, "run_times": {"this_property": ["Our DFT code, r²SCAN single point with density of states (28 atoms, 60 k-points, 594-point k-mesh for the density of states): 36 s on 16 vCPUs (AMD EPYC)."]}}